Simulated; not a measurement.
{"formula": "NbVCu2Ge4", "space_group": "P4mm", "property": "Bader charges", "method": {"name": "r²SCAN, with Bader's analysis of the density", "program": "our DFT code", "known_error": "In our tests on over 100 crystals, our DFT code's and VASP's mean charges of an element differed by 0.01 e in the median, and by about 0.3 e at most, in perchlorates, where our DFT code's match a calculation with all the electrons."}, "notes": ["Sites are numbered by element in the order of the structure's list, and are given only where an element's atoms differ by 0.05 e or more.", "A Bader charge is not an oxidation state: in a salt it's usually smaller, and in an alloy it also counts how the atoms share the space.", "Our own script averages the atoms' charges, and gives any maximum of the density on a bond between two like atoms of a non-metal or metalloid to those atoms.", "Electrons between the atoms, as in an electride, count as an atom's unless the density has a maximum there."], "caution": "The crystal's structure or ground state is in some doubt; see the notes after the results.", "structure": {"cell": {"a": 3.637, "c": 8.797}, "sites": [["Nb", "1a", 0, 0, 0], ["V", "1b", 0.5, 0.5, 0.4516], ["Cu", "2c", 0.5, 0, 0.7178], ["Ge", "1a", 0, 0, 0.5315], ["Ge", "1b", 0.5, 0.5, 0.9064], ["Ge", "2c", 0.5, 0, 0.233]], "relaxed_in": "r²SCAN", "starting_structure": "a calculated one from the Open Quantum Materials Database"}, "values": {"mean_charges_e": {"Nb": 1.05, "V": 1.0, "Cu": -0.1, "Ge": -0.46}, "charges_of_unlike_sites_e": {"Ge1": -0.51, "Ge2": -0.58, "Ge3": -0.38}, "mean_basin_volumes_Å3": {"Nb": 14.4, "V": 10.9, "Cu": 12.1, "Ge": 16.7}}, "ground_state": {"method": "r²SCAN", "program": "our DFT code", "energy_above_hull_meV_per_atom": 36, "magnetic_order": "antiferromagnetic", "kind_of_order_is_decided_in_this_method": false}, "notes_on_the_results": {"notes": ["The remaining notes are on the crystal's structure and ground state.", "The magnetic order is undecided, since the lowest states are too close to rank with confidence. DFT often gives a metal weak moments that the real one lacks, so this one's may not be real."]}, "run_times": {"this_property": ["Our DFT code, r²SCAN single point with Bader charges (16 atoms, 392 k-points, spin-polarised): 2.4 min on 16 vCPUs (AMD EPYC)."]}}